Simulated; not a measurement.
{"formula": "Tb3ONSe2", "space_group": "C2/m", "property": "lattice thermal conductivity", "of": {"temperature_K": 600}, "method": {"name": "the phonons' Boltzmann equation with three-phonon, four-phonon and isotope scattering, and wave-like tunnelling between branches, on forces from r²SCAN", "program": "Our DFT code, phono3py 4.13 and FourPhonon 1.3, with our own scripts for the force constants", "known_error": "In our test of r²SCAN near 300 K on 44 crystals that are bonded in three dimensions, it lay typically 13% above single crystals' measured values and 50% above polycrystals', and one in ten was off by a factor of 2."}, "notes": ["The crystal is taken as perfectly ordered, and any mixing of its elements on one kind of site, as in a solid solution, would usually lower the conductivity, and greatly if their masses differ widely.", "The conductivity is a mean over directions, for the perfect lattice as it is at 0 K, whether or not that survives to this temperature.", "The force constants were fitted to the forces in 100 randomly displaced supercells, with Born charges found by perturbation theory in our DFT code with r²SCAN.", "The strongest bonds set the cubic forces' share, which says little of a loosely held atom.", "The carriers' medians are weighted by the heat that each mode carries, and that of the free path needn't be the product of the other two. These medians follow whichever modes still carry the heat, so more scattering can raise them.", "The carriers' speed along a direction is only its part that way, and the figures that name no direction are of the mean.", "Branches are counted from the lowest at each wavevector.", "The phonons' mesh has 630 wavevectors, and a listed mode's share of the heat is that of all its equivalent wavevectors together. The modes nearest Γ also stand for the longer waves that the mesh misses, so their shares, and those of the lowest frequencies, depend on the mesh. The four-phonon rates are sampled at random, so the lifetime and share of a mode that is scattered mostly that way can be far off.", "Tunnelling between branches is in the conductivity, and is left out of the shares of the heat and of the medians.", "The 4f levels of Tb, which scatter phonons and hold heat in a real crystal, are left out.", "An element's sites are numbered in the order in which the structure lists them.", "Wavevectors q are in the reciprocal axes of the conventional cell.", "Our tests of these vibrations against measurement had no crystal with a partly filled 4f shell in the core.", "The remaining notes are on the crystal's structure and ground state.", "Tb is calculated as trivalent, with its 4f electrons held in the core, so their moment and levels are left out. Its PAW file is pslibrary's, regenerated with an added f projector that was set by agreement with VASP.", "Tb's filled 4f level can really lie above the anions' bands, and narrow the gap greatly.", "The gap in r²SCAN is usually too narrow, unless a real 4f level lies inside it."], "values": {"conductivity_W_per_m_K": 2.1, "conductivity_by_axis_W_per_m_K": {"a": 1.7, "b": 3.1, "c": 1.5}, "principal_conductivities_W_per_m_K": [1.5, 1.8, 3.1], "isotopically_pure_conductivity_W_per_m_K": 2.1, "conductivity_in_100_nm_grains_W_per_m_K": 1.7, "conductivity_by_axis_within_one_100_nm_grain_W_per_m_K": {"a": 1.4, "b": 2.5, "c": 1.2}, "frequency_below_which_heat_is_carried_in_100_nm_grains_cm-1": {"50%": 64, "90%": 175}, "percent_of_heat_by_the_lowest_three_branches_in_100_nm_grains": 49, "lattice_thermal_diffusivity_mm2_per_s": 1.1, "isochoric_heat_capacity_MJ_per_m3_K": 1.91, "heat_carriers": {"median_free_path_nm": 13, "median_speed_km_per_s": 2.1, "median_lifetime_ps": 6.3, "percent_of_heat_capacity_that_carries_half_the_heat": 1.5}, "heat_carriers_along_the_best_direction": {"median_speed_km_per_s": 1.4, "median_lifetime_ps": 4.9, "percent_of_heat_capacity_that_carries_half_the_heat": 2.2}, "heat_carriers_along_the_worst_direction": {"median_speed_km_per_s": 1.6, "median_lifetime_ps": 9.3, "percent_of_heat_capacity_that_carries_half_the_heat": 0.4}, "frequency_below_which_heat_is_carried_cm-1": {"50%": 50, "90%": 159}, "percent_of_heat_by_frequency_cm-1": {"0 to 50": 50, "50 to 100": 27, "100 to 150": 12, "150 to 200": 6, "200 to 250": 0, "250 to 300": 0, "300 to 350": 0, "350 to 400": 1, "over 400": 5}, "percent_of_heat_by_branch": {"1": 19, "2": 23, "3": 17, "4": 4, "5": 2, "6": 3, "7 to 42": 32}, "modes_that_carry_the_most_heat": [{"branch": 3, "at": "q = (0, 1/15, 0)", "equivalent_wavevectors": 2, "frequency_cm-1": 27, "speed_km_per_s": 4.7, "lifetime_ps": 32, "percent_of_heat": 2.8}, {"branch": 3, "at": "q = (0, 0, 1/7)", "equivalent_wavevectors": 2, "frequency_cm-1": 22, "speed_km_per_s": 4.5, "lifetime_ps": 40, "percent_of_heat": 2.7}, {"branch": 2, "at": "q = (0, 1/15, 1/7)", "equivalent_wavevectors": 4, "frequency_cm-1": 19, "speed_km_per_s": 2.5, "lifetime_ps": 58, "percent_of_heat": 2.6}, {"branch": 1, "at": "q = (0, 1/15, 0)", "equivalent_wavevectors": 2, "frequency_cm-1": 14, "speed_km_per_s": 2.4, "lifetime_ps": 87, "percent_of_heat": 2.1}, {"branch": 2, "at": "q = (1/3, 0, −1/7)", "equivalent_wavevectors": 2, "frequency_cm-1": 20, "speed_km_per_s": 2.4, "lifetime_ps": 73, "percent_of_heat": 1.9}, {"branch": 1, "at": "q = (0, 1/15, 1/7)", "equivalent_wavevectors": 4, "frequency_cm-1": 16, "speed_km_per_s": 2.2, "lifetime_ps": 44, "percent_of_heat": 1.5}, {"branch": 3, "at": "q = (1/3, 0, 0)", "equivalent_wavevectors": 2, "frequency_cm-1": 32, "speed_km_per_s": 4.2, "lifetime_ps": 14, "percent_of_heat": 1.4}, {"branch": 1, "at": "q = (1/3, 0, −1/7)", "equivalent_wavevectors": 2, "frequency_cm-1": 17, "speed_km_per_s": 2.6, "lifetime_ps": 41, "percent_of_heat": 1.3}], "heat_capacity_weighted_anharmonic_linewidth_percent_of_frequency": 2.7, "that_linewidth_without_four_phonon_scattering_percent": 1.7, "cubic_forces_at_classical_thermal_displacements_percent_of_harmonic": 22, "four_phonon_percent_of_heat_carrying_phonons_scattering": 18, "tunnelling_percent_of_conductivity": 10}, "structure": {"cell": {"a": 15.548, "b": 3.914, "c": 9.753, "beta": 98.17}, "sites": [["Tb", "4i", 0.0476, 0, 0.2586], ["Tb", "4i", 0.1943, 0, 0.675], ["Tb", "4i", 0.3926, 0, 0.0555], ["O", "4i", 0.4627, 0, 0.8623], ["N", "4i", 0.0952, 0, 0.811], ["Se", "4i", 0.2141, 0, 0.1497], ["Se", "4i", 0.3702, 0, 0.5289]], "relaxed_in": "r²SCAN", "starting_structure": "a calculated one from the Materials Project"}, "ground_state": {"method": "r²SCAN", "program": "our DFT code", "energy_above_hull_meV_per_atom": 2, "magnetic_order_without_4f_moments": "none"}, "notes_on_the_results": {"notes": ["The direction of the lowest principal value lies 14° from c.", "The conductivity would be 31% higher without four-phonon scattering, and 1% lower in the relaxation-time approximation.", "Our own correction for the longest sound waves, which phono3py's mesh samples poorly, gives 9% of the conductivity.", "The grains' walls are taken to scatter every phonon. The conductivity in grains includes 0.22 W/(m K) of tunnelling, which was calculated again with the walls' scattering added to the modes' widths. The values by axis within one grain include tunnelling.", "Tunnelling isn't calculated again for the mean values without four-phonon scattering and with one isotope of each element, but is held at 0.22 W/(m K).", "By the fitted force constants, the lowest optical mode at Γ is 59 cm⁻¹, moving the atoms mostly along a, with 87% of its kinetic energy on Se (86% on Se2) and 12% on Tb; and the lowest mode of the waves that double the cell, at q = (0, 0, 1/2), is 22 cm⁻¹, moving the atoms mostly along a, with 79% of its kinetic energy on Tb (31% on Tb1 and 27% on Tb3) and 16% on Se (14% on Se1). Under 40 cm⁻¹ the fit can be off by tens of cm⁻¹, and can hide a weak instability. A mode can be low because its atoms are heavy, so these shares needn't show which atom is held most loosely.", "A separate calculation of its harmonic spectrum, by frozen waves, found no imaginary mode at its own wavevectors."]}, "run_times": {"this_property": ["Drawing of randomly displaced supercells: 2 s on 4 vCPUs (AMD EPYC).", "Our DFT code, r²SCAN single point, 76 runs: from 10 s (56 atoms, 4 k-points) to 31 s (70 atoms, 2×2×2 k-mesh) on 16 vCPUs (AMD EPYC), summing to 20 min.", "Our DFT code, r²SCAN single point, 28 runs: from 23 s (70 atoms, 1 k-point) to 43 s (70 atoms, 2 k-points) on 4 vCPUs (AMD EPYC), summing to 15 min.", "Our DFT code, r²SCAN DFPT permittivity and Born charges with their ground state (14 atoms, 60 k-points, 768-point k-mesh for the field's response in a reduced basis): 12 min on 16 vCPUs (AMD EPYC).", "phono3py and FourPhonon, phonon Boltzmann transport with three-phonon scattering and randomly sampled four-phonon processes, after a fit of force constants to given forces (14 atoms, 630 three-phonon q-points): 7.2 min on 16 vCPUs (AMD EPYC).", "Together these used 11 vCPU-hours."]}}